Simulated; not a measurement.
{"formula": "Cr2Fe5", "space_group": "I4/mmm", "property": "magnetic ground state among collinear orders", "method": {"name": "r²SCAN", "program": "dft", "known_error": "On metals of V to Ni other than oxides and halides in our tests, it told rightly whether a magnet has a net moment or is an antiferromagnet in 82 of 96, made strong magnets' net moments 14% too large on average, and gave moments to 13 of 22 that have no magnetic order. Its competing phases and elements may have used any of our builds. Put on one zero, their energies agreed within 0.13 meV per atom in nine of ten, but about one magnetic run in fifty ended in another state."}, "notes": ["The moments are spins alone, and a site's is that within a sphere whose radius is about 0.4 of its atom's shortest bond.", "A label such as Fe1 counts that element's sites, in the structure's order.", "r²SCAN puts the magnetic metals Cr, Fe and Co too low in energy beside many of their compounds, so one that has been made can seem unstable, most of all where that element is among its competing phases.", "Plain r²SCAN's moments in the antiferromagnetic metals that we tested were about right where the measured ones are large, but 1 to 2 μB too high where those are about 2 μB or less. Plain r²SCAN also gives moments, small or large, to many metals that have no magnetic order."], "caution": "Some of these results are doubtful; see the notes after them.", "values": {"magnetic_order": "antiferromagnetic", "kind_of_order_is_decided_in_this_method": true, "net_moment_μB_per_formula_unit": 0.0, "site_moments_μB": {"Cr": [2.4, -2.4], "Fe1": [2.83, -2.83], "Fe2": [2.77, -2.77], "Fe3": [2.71, -2.71]}, "list_of_orders": [{"order": "the ground state's order (spins opposed in none of the Fe2–Fe3 pairs at 2.46 Å, none of the Fe1–Fe3 pairs at 2.49 Å, all of the Cr–Cr pairs at 2.52 Å and all of the Cr–Fe2 pairs at 2.55 Å)", "energy_meV_per_magnetic_atom": -92}, {"order": "Cr opposed to Fe (spins opposed in none of the Fe2–Fe3 pairs at 2.46 Å, none of the Fe1–Fe3 pairs at 2.49 Å, none of the Cr–Cr pairs at 2.52 Å and all of the Cr–Fe2 pairs at 2.55 Å) (1.5 μB on Cr)", "energy_meV_per_magnetic_atom": 0}, {"order": "spins opposed in none of the Fe2–Fe3 pairs at 2.46 Å, none of the Fe1–Fe3 pairs at 2.49 Å, all of the Cr–Cr pairs at 2.52 Å and none of the Cr–Fe2 pairs at 2.55 Å (1.7 μB on Cr)", "energy_meV_per_magnetic_atom": 39}, {"order": "spins opposed in all of the Fe2–Fe3 pairs at 2.46 Å, none of the Fe1–Fe3 pairs at 2.49 Å, none of the Cr–Cr pairs at 2.52 Å and none of the Cr–Fe2 pairs at 2.55 Å (0.2 μB on Cr)", "energy_meV_per_magnetic_atom": 226}]}, "structure": {"cell": {"a": 2.891, "c": 20.229}, "sites": [["Cr", "4e", 0, 0, 0.2866], ["Fe", "2a", 0, 0, 0], ["Fe", "4e", 0, 0, 0.1384], ["Fe", "4e", 0, 0, 0.4296]], "relaxed_in": "r²SCAN", "starting_structure": "a calculated one from the Alexandria database"}, "ground_state": {"method": "r²SCAN", "program": "dft", "energy_above_hull_meV_per_atom": 78}, "notes_on_the_results": {"notes": ["By their coarse meshes of k-points, the list's energies can be several meV off.", "Spins are parallel out to 2.49 Å, and opposed in all of the Cr–Cr pairs at 2.52 Å and in all of the Cr–Fe2 pairs at 2.55 Å.", "This is the lowest state found from 72 collinear starts. The list's distances and energies, per Cr or Fe atom, are from rougher runs with fewer k-points, on one structure close to the final one. With the two compared states relaxed and with the full k-points, this state lies 64 meV per Cr or Fe atom below the state whose large Fe spins are parallel. The list leaves out further states, from +188 up.", "In the relaxed state with parallel spins, an ion's moment is under half of its size here, so that difference isn't a coupling of the spins."]}}